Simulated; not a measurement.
{"formula": "Rb3PaPu3Se8", "space_group": "R-3m", "property": "relaxed structure and formation energy", "method": {"name": "r²SCAN+rVV10", "program": "dft", "known_error": "On compounds of Pa to Cm in our tests, with or without rVV10, it missed over 50 measured formation enthalpies by 0.07 to 0.08 eV per atom and 147 volumes by 2.2% on average."}, "notes": ["A learned potential took the relaxation's first steps, and DFT finished it. No distortion of lower symmetry was looked for, except any that an order of spins or orbitals brings, so the crystal may be unstable against one.", "The values with spin–orbit coupling rest on a further run, with no atom moved and the spins started along c. All the others leave it out. With Pa to Cm we haven't tested the coupling's effect on the formation energy against measurement, and it can differ much between functionals and between programs.", "The hull is built from a list of measured and predicted phases of these elements, in the same method. Most of those were relaxed by a learned potential and then loosely by DFT, which in a few left the potential's cell as it was.", "In our tests the cohesive energies of Th to Cm missed by up to 1 eV per atom.", "The density takes Pu's mass number as 244.", "A label such as Se1 counts that element's sites, in the structure's order.", "The formation energy is relative to bcc Rb, tetragonal Pa, distorted δ-Pu (not its usual form, antiferromagnetic in r²SCAN+rVV10, unlike the real metal) and trigonal Se.", "Our list of phases has no other structure of this formula, so none was compared.", "Few compounds of Pa have been made, so a missing competing phase is likelier than usual.", "A partly filled 5f shell has several states in r²SCAN, and a calculation can end in one that is up to 0.1 eV per atom above the lowest, with another gap and another ranking of the magnetic orders.", "The moments on protactinium and plutonium are the spins alone, without the orbital moment, which opposes the spin and is usually as large or larger. The real moments on protactinium and plutonium, and their order, may be quite different, or they may vanish. With five 5f electrons plutonium's real moment is about 1 μB at most, and with six it is zero, so a larger spin here doesn't mean a larger real moment.", "Protactinium and plutonium have no stable isotopes, so this crystal is radioactive.", "r²SCAN+rVV10 can choose the wrong magnetic order, or give one to a crystal that really has none."], "caution": "Some of these results are doubtful; see the notes after them.", "values": {"formation_energy_eV_per_atom": -1.788, "energy_above_hull_meV_per_atom": 3, "cohesive_energy_eV_per_atom": 4.59, "band_gap_eV": 0.25, "gap_is_direct": false, "least_direct_gap_eV": 0.27, "density_g_per_cm3": 6.1, "volume_Å3_per_atom": 33.59, "magnetic_order": "ferromagnetic", "kind_of_order_is_decided_in_this_method": false, "net_moment_μB_per_formula_unit": 16.0, "formation_energy_with_spin_orbit_eV_per_atom": -1.771, "band_gap_with_spin_orbit_eV": 0.21, "dimensions_of_bonding": 3, "is_polar": false, "nearest_neighbours_Å": {"Pa–Se": 2.87, "Pu–Se": 2.93, "Rb–Se": 3.44}, "neighbours": {"Rb": "6 Se (4 at 3.44 and 2 at 3.45 Å) [RbSe₆ octahedron, angles 75 to 105°]", "Pa": "6 Se at 2.87 Å [PaSe₆ octahedron, angles 87 to 93°]", "Pu": "6 Se (2 at 2.93 and 4 at 2.94 Å) [PuSe₆ octahedron, angles 84 to 96°]", "Se1": "3 Pu at 2.93 Å and 3 Rb at 3.45 Å", "Se2": "1 Pa at 2.87 Å, 2 Pu at 2.94 Å and 2 Rb at 3.44 Å"}, "lowest_mixture_of_other_formulas": [{"formula": "RbPuSe2", "space_group": "R-3m", "share_of_atoms": 0.6, "formation_energy_eV_per_atom": -1.82, "structure_is_by_analogy": true}, {"formula": "Rb2Pa2Se5", "space_group": "Cmce", "share_of_atoms": 0.15, "formation_energy_eV_per_atom": -1.65, "structure_is_from": "Alexandria"}, {"formula": "RbPa2Se5", "space_group": "I4/mcm", "share_of_atoms": 0.133, "formation_energy_eV_per_atom": -1.648, "structure_is_by_analogy": true}, {"formula": "Pu3Se4", "space_group": "I-43d", "share_of_atoms": 0.117, "formation_energy_eV_per_atom": -1.984, "structure_is_from": "the Materials Project"}], "energy_above_that_mixture_meV_per_atom": 3}, "structure": {"cell": {"a": 8.549, "c": 23.882}, "sites": [["Rb", "9d", 0.5, 0, 0.5], ["Pa", "3a", 0, 0, 0], ["Pu", "9e", 0.5, 0, 0], ["Se", "6c", 0, 0, 0.2675], ["Se", "18h", 0.1627, 0.8373, 0.0651]], "relaxed_in": "r²SCAN+rVV10", "before_relaxation": {"source": "a calculated one from the Alexandria database", "space_group": "R-3m", "cell": {"a": 8.535, "c": 24.324}, "sites": [["Rb", "9d", 0.5, 0, 0.5], ["Pa", "3a", 0, 0, 0], ["Pu", "9e", 0.5, 0, 0], ["Se", "6c", 0, 0, 0.2691], ["Se", "18h", 0.1609, 0.8391, 0.0635]]}}, "notes_on_the_results": {"notes": ["Through its 6 Se, Pa shares edges with 6 Pu. Through its 6 Se, Pu shares edges with 2 Pa and 4 Pu. That count leaves out Rb.", "The magnetic order is undecided, since the lowest states are too close to rank with confidence.", "The band gap is indirect, from Γ to the zone-boundary point k = (0.5, 0, 0.5). Both edges of the gap belong to the majority spin. The least direct gap within one spin lies at Γ. r²SCAN puts the filled 5f levels of protactinium and plutonium too high and the empty ones too low, so the real gap may be much wider than r²SCAN's. Here k is in the reciprocal axes of the conventional cell.", "Spin–orbit coupling changes the gap by at most a third, and on average narrows the direct gaps by under a third of the least one, so the bands are taken not to be inverted by it."]}, "run_times": {"relaxation_and_ground_state": ["The learned potential PET-OMat, first guess at the structure, which DFT may not use (15 atoms): 9 s on 4 vCPUs (AMD EPYC).", "r²SCAN+rVV10 single point (15 atoms, 25 k-points, spin-polarised): 2.4 min on 4 vCPUs (Intel Xeon).", "r²SCAN+rVV10 single point, 17 runs (spin-polarised): from 22 s (15 atoms, 4×4×4 k-mesh, light settings) to 8.5 min (60 atoms, 16 k-points, light settings) on 16 vCPUs, summing to 44 min.", "r²SCAN+rVV10 relaxation (15 atoms, 50 k-points, spin-polarised, 6 steps): 3.8 min on 16 vCPUs (Intel Xeon).", "r²SCAN+rVV10 single point with band energies, 3 runs (15 atoms, spin-polarised): from 75 s (98 k-points, bands at 14 k-points) to 1.7 min (98 k-points, bands at 49 k-points) on 16 vCPUs (Intel Xeon), summing to 4.2 min.", "r²SCAN+rVV10+SOC single point with band energies, 2 runs (15 atoms, 3×3×3 k-mesh): 7.3 min (bands at 14 k-points) and 21 min (with a search for the band edges over many further k-points) on 16 vCPUs (Intel Xeon).", "Together these used 22 vCPU-hours."]}}